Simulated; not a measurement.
{"formula": "ScSI", "space_group": "Pmmn", "property": "orbital make-up of the electronic states", "method": {"name": "r²SCAN+rVV10, with Löwdin's projections of the states", "program": "our DFT code", "known_error": "In our tests on 61 crystals, our DFT code and VASP agreed within 0.05 eV on a centre and 1 point on a share nine times in ten, but another choice of orbitals often changes a share by 10 to 60% of itself, and typically moves a centre by 0.1 eV, or by 0.3 for an early metal's d and 0.7 for a metal's p."}, "notes": ["Our DFT code projects the states on free atoms' orbitals, made orthogonal by Löwdin's method, and our own script averages over energy, so counts and shares are approximate.", "A shell's centre is the mean energy of the middle 80% of its filled states, over all its element's atoms, and its marks are the means around their 10% and 90% points. Its count includes its share of the bonds, so a formally empty shell has one too.", "Energies are from the valence-band top, and states are counted down to −17 eV. A shell may have gaps between its marks, so its centre is a mean and needn't be a level. Weight in a distant band can pull a mark far out, and the centre too.", "The shares of the highest filled and the lowest empty state are means over any states that are degenerate with them. Those within 0.3 eV can differ, since a flatter band nearby can outweigh that state.", "The rest of the states lies in shells that aren't named, such as most elements' outer s, or in no orbital, as between the atoms. Most metals' empty p shells aren't projected on, so their neighbours' counts and shares take in part of that weight.", "The d shell of Sc is wide enough to take in part of the neighbours' states, so its weight in the filled states can be too high.", "These states are calculated without spin–orbit coupling, which would split I 5p.", "The remaining notes are on the crystal's structure and ground state.", "The gap in r²SCAN+rVV10 is typically 20 to 30% too narrow, by our tests.", "With spin–orbit coupling a gap in r²SCAN+rVV10 is usually too narrow, so it needn't be nearer the real one than the gap without."], "structure": {"origin_choice": 2, "cell": {"a": 3.901, "b": 5.07, "c": 8.939}, "sites": [["Sc", "2a", 0.25, 0.25, 0.1122], ["S", "2b", 0.25, 0.75, 0.0767], ["I", "2b", 0.25, 0.75, 0.6512]], "relaxed_in": "r²SCAN+rVV10", "starting_structure": "a calculated one, made by putting other elements into a structure from the Materials Project or the Crystallography Open Database and relaxing it with the learned potential PET-OMat"}, "values": {"filled_shells": {"Sc 3d": {"electrons_per_atom": 1.6, "centre_eV": null, "lower_mark_eV": null, "upper_mark_eV": -1.0}, "S 3p": {"electrons_per_atom": 4.8, "centre_eV": -2.52, "lower_mark_eV": -4.0, "upper_mark_eV": -1.0}, "I 5p": {"electrons_per_atom": 5.3, "centre_eV": -1.6, "lower_mark_eV": -3.0, "upper_mark_eV": -0.6}}, "shares_within_0.3_eV_of_the_valence_band_top_percent": {"I 5p": 68, "S 3p": 27, "Sc 3d": 4, "the rest": 1}, "shares_within_0.3_eV_of_the_conduction_band_bottom_percent": {"Sc 3d": 83, "S 3p": 6, "I 5p": 5, "the rest": 6}, "shares_of_the_highest_filled_state_percent": {"I 5p": 66, "S 3p": 32, "the rest": 1}, "shares_of_the_lowest_empty_state_percent": {"Sc 3d": 85, "I 5p": 6, "S 3p": 4, "the rest": 5}}, "ground_state": {"method": "r²SCAN+rVV10", "program": "our DFT code", "energy_above_hull_meV_per_atom": 0, "magnetic_order": "none"}, "notes_on_the_results": {"notes": ["Part of Sc 3d lies far down, among the s bands, which pull its lower mark down to −8.7 eV, and can pull its centre too, which comes out at −2.64 eV, so neither is given as a value."]}, "run_times": {"this_property": ["Our DFT code, r²SCAN+rVV10 single point with density of states (6 atoms, 105 k-points, 1,078-point k-mesh for the density of states): 15 s on 16 vCPUs (Intel Xeon)."]}}